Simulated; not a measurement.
{"formula": "RbK2InSb2", "space_group": "Ibam", "property": "relaxed structure and formation energy", "method": {"name": "r²SCAN+rVV10", "program": "dft"}, "notes": ["A learned potential took the relaxation's first steps, and DFT finished it. No distortion of lower symmetry was looked for, except any that an order of spins or orbitals brings, so the crystal may be unstable against one.", "The values with spin–orbit coupling rest on a further run, with no atom moved. All the others leave it out.", "The hull is built from a list of measured and predicted phases of these elements, in the same method. Most of those were relaxed by a learned potential and then loosely by DFT, which in a few left the potential's cell as it was.", "The formation energy is relative to bcc Rb, bcc K, fcc In and rhombohedral Sb.", "Our list of phases has no other structure of this formula, so none was compared.", "Without spin–orbit coupling, a narrow gap in r²SCAN+rVV10 of a compound of Sb, Te, Hg or Tl can be too wide as well as too narrow.", "With spin–orbit coupling a gap in r²SCAN+rVV10 is usually too narrow, so it needn't be nearer the real one than the gap without."], "structure": {"cell": {"a": 8.885, "b": 14.828, "c": 7.457}, "sites": [["Rb", "4a", 0, 0, 0.25], ["K", "8j", 0.1816, 0.3227, 0], ["In", "4b", 0.5, 0, 0.25], ["Sb", "8j", 0.188, 0.6001, 0]], "relaxed_in": "r²SCAN+rVV10", "before_relaxation": {"source": "a calculated one from the Open Quantum Materials Database", "space_group": "Ibam", "cell": {"a": 8.941, "b": 15.026, "c": 7.669}, "sites": [["Rb", "4a", 0, 0, 0.25], ["K", "8j", 0.1808, 0.3218, 0], ["In", "4b", 0.5, 0, 0.25], ["Sb", "8j", 0.1884, 0.5989, 0]]}}, "values": {"formation_energy_eV_per_atom": -0.549, "energy_above_hull_meV_per_atom": 24, "cohesive_energy_eV_per_atom": 2.37, "band_gap_eV": 1.01, "gap_is_direct": false, "least_direct_gap_eV": 1.02, "density_g_per_cm3": 3.53, "volume_Å3_per_atom": 40.94, "magnetic_order": "none", "formation_energy_with_spin_orbit_eV_per_atom": -0.551, "band_gap_with_spin_orbit_eV": 0.9, "least_direct_gap_with_spin_orbit_eV": 0.9, "dimensions_of_bonding": 3, "is_polar": false, "nearest_neighbours_Å": {"In–Sb": 2.91, "K–Sb": 3.48, "Rb–Sb": 3.66}, "neighbours": {"Rb": "4 Sb at 3.66 Å, 2 Rb at 3.73 Å and 4 K at 4.29 Å", "K": "5 Sb at 3.48 to 4.11 Å, 2 In at 3.60 Å, 2 Rb at 4.29 Å and 2 K at 4.48 Å", "In": "4 Sb at 2.91 Å and 4 K at 3.60 Å", "Sb": "2 In at 2.91 Å (80° apart), 4 K (1 at 3.48, 1 at 3.50 and 2 at 3.90 Å) and 2 Rb at 3.66 Å [1 more K at 4.11 Å]"}, "shortest_distances_of_other_pairs_Å": {"In–In": 3.73}, "lowest_mixture_of_other_formulas": [{"formula": "K3InSb2", "space_group": "Ibam", "share_of_atoms": 0.5, "formation_energy_eV_per_atom": -0.564, "structure_is_by_analogy": true}, {"formula": "Rb2KInSb2", "space_group": "Ibam", "share_of_atoms": 0.5, "formation_energy_eV_per_atom": -0.582, "structure_is_from": "OQMD"}], "energy_above_that_mixture_meV_per_atom": 24}, "notes_on_the_results": {"notes": ["No moments survive from a start with parallel spins.", "The band gap is indirect, from a point near k = (0, 0.61, 0) to Γ. At their nearest, the two edges' k-points lie 0.26 Å⁻¹ apart. The least direct gap lies at Γ. Here k is in the reciprocal axes of the conventional cell."], "on_the_method": {"known_error": "On compounds with a large volume per atom in our tests, it missed measured formation enthalpies by 0.06 eV per atom and volumes by 1.7% on average. Its competing phases and elements may have used any of our builds. Put on one zero, their energies agreed within 0.13 meV per atom in nine of ten, but about one magnetic run in fifty ended in another state."}}, "run_times": {"relaxation_and_ground_state": ["The learned potential PET-MAD, first guess at the structure, which DFT may not use (12 atoms): 12 s on 4 vCPUs (AMD EPYC).", "r²SCAN+rVV10 single point, 2 runs (12 atoms): 7 s (16 k-points) and 15 s (3×3×3 k-mesh, spin-polarised) on 4 vCPUs (Intel Xeon).", "r²SCAN+rVV10 relaxation, 2 runs (12 atoms): 7 s (75 k-points, 2 steps) and 12 s (48 k-points, 6 steps) on 16 vCPUs.", "r²SCAN+rVV10 single point with band energies, 2 runs (12 atoms, 3×3×3 k-mesh): 13 s (bands at 31 k-points) and 18 s (bands at 59 k-points) on 16 vCPUs (Intel Xeon).", "r²SCAN+rVV10 single point with band energies (12 atoms, 3×3×3 k-mesh, bands at 10 k-points): 15 s on 4 vCPUs (Intel Xeon).", "r²SCAN+rVV10+SOC single point with band energies, 2 runs (12 atoms, 16 k-points): 16 s (bands at 12 k-points) and 31 s (with a search for the band edges over many further k-points) on 16 vCPUs (Intel Xeon).", "Together these used 29 vCPU-minutes."]}}